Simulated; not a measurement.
{"material": "amorphous Al₅₈Si₂₁La₁₂Ba₉ oxide", "family": "silicate glasses and oxynitrides", "design": {"base": "Al", "second": "Ba", "second_percent": 9, "third": "La", "third_percent": 12, "fourth": "Si", "fourth_percent": 21, "nitrogen": 0}, "nominal_atomic_percent": {"Al": 22.66, "Ba": 3.52, "La": 4.69, "O": 60.94, "Si": 8.2}, "method": "One cell of this glass, which learned potentials quenched from the melt and DFT then relaxed. One cell's values scatter about the glass's. Springs kept the hot anions from pairing. So fast a quench leaves more disorder than a real glass has, and the composition may really crystallise or unmix. VASP then calculated the cells in r²SCAN+rVV10 at one k-point, without spin. A cell counts as relaxed if no force is over 0.15 eV/Å. A learned potential proposes how the ions follow a strain or a field, and directions in which it slides are pinned. That can leave one cell's modulus a fifth too high. The moduli are Voigt's averages, an upper bound. Neighbours are counted within 1.32 times the cation's usual distance to its three nearest anions, and their means are over the cations. The mean bond length averages each kind of bond's median. The formation energy is from the elements' crystals and molecules, whose runs had their own cutoff and k-meshes, with no correction. The electrons' responses are plain r²SCAN's. The spectrum is of independent electrons on a finer mesh, with the empty bands raised by HSE06's shift. Tauc's line is fitted where α is 30,000 to 200,000 per cm, and no gap is given where it ends well below the cells' lowest transitions. The index is at 633 nm, from ε∞ in a finite field, with that spectrum's dispersion.", "check_against_measurements": {"summary": "Against measurements on dense films and bulk glasses of oxides and oxynitrides, this method's mean error, and its root-mean-square error in a change, were: density 1% low and 5% (45 cases); Young's modulus 18% low and 21% (29 cases); index 1% high and 3% (34 cases); dielectric constant κ 3% low and 37% (76 cases); Tauc gap 13% low and 23% (31 cases, and 1 with no value). Over amorphous materials of all sorts, they were 1% high and 2% for 50 bond lengths, and 1% high and 13% for 53 coordination numbers. No formation energy or thermal conductivity was compared.", "properties": {"density": {"bar": "met", "least_change_taken_as_resolved": "12%"}, "Young's modulus": {"bar": "missed, with an error in a change of 21% (23% among films), against a bar of 11% and 64% for predicting no change", "least_change_taken_as_resolved": "26%"}, "refractive index": {"bar": "missed, with an error in a change of 4.1% among films, against a bar of 3.5% and 19% for predicting no change", "least_change_taken_as_resolved": "7%"}, "dielectric constant κ": {"bar": "missed, with an error in a change of 37% (45% among films), against a bar of 15% and 90% for predicting no change", "least_change_taken_as_resolved": "57%"}, "Tauc gap": {"bar": "missed, with an error in a change of 23%, against a bar of 9% and 39% for predicting no change", "least_change_taken_as_resolved": "26%"}, "mean bond length": {"bar": "missed, with an error in a change of 2.7% among films, against a bar of 2% and 22% for predicting no change", "least_change_taken_as_resolved": "4%"}, "mean coordination number": {"bar": "missed, with an error in a change of 13% (15% among films), against a bar of 10% and 69% for predicting no change", "least_change_taken_as_resolved": "17%"}}}, "atoms_in_the_cell": {"Al": 22, "Ba": 4, "La": 4, "O": 61, "Si": 9}, "density_g_per_cm3": 3.562, "youngs_modulus_gpa": 83.264, "mean_coordination": 4.974, "mean_bond_length_angstrom": 2.047, "formation_energy_ev_per_atom": -3.241, "static_dielectric_constant": 9.782, "refractive_index": 1.664, "tauc_gap_ev": 6.288, "bulk_modulus_gpa": 60.974, "shear_modulus_gpa": 32.719, "electronic_dielectric_constant": 2.727, "hse06_gap_between_levels_at_gamma_ev": 5.388, "failures": [], "structure_from_the_learned_potential": {"cubic_cell_side_angstrom": 11.114, "positions_angstrom": {"Al": [[3.614, 0.351, 9.47], [4.68, 8.927, 2.297], [8.088, 5.077, 7.581], [8.372, 0.319, 6.596], [10.975, 10.247, 7.448], [11.052, 7.002, 0.949], [4.23, 8.71, 10.384], [0.929, 9.506, 10.276], [10.508, 4.135, 4.588], [5.799, 0.022, 0.586], [8.444, 5.818, 4.702], [5.395, 5.611, 11.082], [8.456, 4.978, 1.846], [6.91, 3.08, 5.805], [5.449, 1.869, 3.419], [4.35, 4.287, 4.14], [9.879, 2.538, 7.358], [0.717, 11.105, 4.794], [5.854, 7.394, 8.496], [5.822, 10.449, 4.806], [8.303, 2.593, 2.873], [3.128, 5.858, 7.864]], "Ba": [[0.034, 5.378, 8.762], [11.109, 1.018, 1.307], [7.66, 1.909, 9.831], [8.123, 8.674, 0.838]], "La": [[3.519, 2.074, 6.389], [10.591, 8.177, 4.547], [3.893, 2.73, 0.688], [2.632, 8.836, 7.276]], "O": [[2.924, 7.651, 10.939], [6.998, 2.452, 4.014], [5.282, 9.27, 8.932], [4.92, 0.953, 10.451], [7.696, 4.729, 5.885], [9.113, 6.513, 7.681], [2.444, 1.673, 9.684], [10.253, 5.888, 4.692], [7.442, 10.931, 0.151], [5.449, 1.141, 1.851], [3.783, 5.283, 0.646], [5.067, 5.807, 3.805], [5.261, 9.648, 6.269], [2.907, 9.862, 9.692], [5.814, 9.704, 3.297], [8.3, 2.073, 6.353], [9.524, 6.167, 1.181], [8.324, 7.467, 5.422], [9.83, 0.576, 7.591], [8.385, 3.282, 1.259], [9.107, 9.454, 3.195], [10.073, 0.147, 4.936], [5.538, 7.159, 10.253], [2.235, 2.127, 2.197], [1.817, 6.636, 7.053], [7.031, 11.081, 7.723], [7.623, 10.833, 5.011], [0.294, 0.155, 10.019], [5.566, 7.478, 1.877], [1.102, 5.789, 0.438], [4.852, 9.633, 0.658], [4.674, 3.316, 2.755], [9.533, 9.177, 6.88], [2.555, 5.47, 9.478], [0.679, 9.094, 8.524], [3.043, 8.876, 2.844], [5.16, 3.427, 5.417], [6.257, 3.015, 7.678], [4.012, 4.331, 7.672], [10.813, 8.294, 10.907], [7.638, 6.216, 3.166], [2.701, 3.74, 4.492], [0.313, 3.244, 3.408], [4.284, 7.145, 7.784], [1.489, 9.953, 0.847], [0.865, 9.754, 5.913], [4.361, 0.311, 7.853], [6.52, 5.249, 1.308], [1.368, 0.473, 7.615], [5.448, 4.137, 10.016], [1.747, 1.403, 4.751], [0.622, 7.857, 2.385], [0.834, 10.27, 3.274], [6.457, 5.588, 8.187], [4.882, 0.847, 4.757], [8.89, 0.954, 2.8], [8.955, 3.802, 8.359], [10.733, 3.464, 6.152], [0.068, 2.554, 8.76], [7.208, 8.206, 7.79], [8.97, 4.125, 3.561]], "Si": [[1.785, 2.664, 3.654], [2.574, 6.084, 10.977], [1.586, 9.21, 2.264], [6.084, 6.198, 2.647], [8.874, 10.873, 3.891], [8.539, 7.889, 6.986], [5.623, 10.318, 7.707], [5.484, 4.236, 8.368], [0.976, 1.246, 9.0]]}}, "structure_relaxed_by_dft": {"cubic_cell_side_angstrom": 11.091, "positions_angstrom": {"Al": [[3.606, 0.346, 9.456], [4.675, 8.892, 2.268], [8.068, 5.097, 7.549], [8.379, 0.299, 6.569], [10.947, 10.26, 7.449], [11.041, 6.986, 0.976], [4.226, 8.686, 10.362], [0.92, 9.508, 10.256], [10.491, 4.13, 4.54], [5.818, 0.018, 0.584], [8.439, 5.811, 4.668], [5.419, 5.603, 11.074], [8.446, 4.955, 1.816], [6.907, 3.07, 5.799], [5.449, 1.868, 3.423], [4.347, 4.292, 4.14], [9.862, 2.561, 7.333], [0.7, 0.013, 4.802], [5.821, 7.36, 8.467], [5.801, 10.405, 4.79], [8.284, 2.58, 2.85], [3.065, 5.795, 7.895]], "Ba": [[11.057, 5.45, 8.911], [11.08, 1.11, 1.279], [7.687, 1.849, 9.748], [8.085, 8.596, 0.796]], "La": [[3.519, 2.064, 6.382], [10.566, 8.181, 4.548], [3.93, 2.711, 0.684], [2.606, 8.781, 7.301]], "O": [[2.941, 7.615, 10.916], [7.003, 2.441, 4.017], [5.236, 9.233, 8.899], [4.929, 0.937, 10.428], [7.695, 4.727, 5.858], [9.071, 6.55, 7.693], [2.443, 1.671, 9.682], [10.25, 5.883, 4.646], [7.455, 10.881, 0.136], [5.486, 1.133, 1.856], [3.817, 5.264, 0.68], [5.094, 5.802, 3.822], [5.21, 9.612, 6.243], [2.882, 9.841, 9.693], [5.804, 9.643, 3.288], [8.283, 2.061, 6.358], [9.511, 6.14, 1.132], [8.328, 7.458, 5.403], [9.814, 0.604, 7.599], [8.403, 3.253, 1.229], [9.081, 9.415, 3.169], [10.024, 0.126, 4.945], [5.569, 7.142, 10.232], [2.259, 2.107, 2.187], [1.748, 6.594, 7.111], [7.019, 11.034, 7.688], [7.59, 10.804, 4.988], [0.275, 0.178, 9.984], [5.532, 7.428, 1.837], [1.137, 5.77, 0.542], [4.869, 9.611, 0.645], [4.687, 3.316, 2.758], [9.468, 9.22, 6.876], [2.523, 5.406, 9.516], [0.649, 9.093, 8.514], [3.029, 8.861, 2.772], [5.158, 3.412, 5.403], [6.238, 2.993, 7.656], [3.98, 4.289, 7.68], [10.833, 8.236, 10.864], [7.653, 6.247, 3.139], [2.694, 3.75, 4.466], [0.311, 3.224, 3.362], [4.224, 7.085, 7.83], [1.442, 9.981, 0.842], [0.854, 9.748, 5.918], [4.348, 0.306, 7.84], [6.545, 5.219, 1.316], [1.376, 0.506, 7.593], [5.46, 4.136, 9.999], [1.742, 1.412, 4.744], [0.596, 7.877, 2.394], [0.83, 10.281, 3.282], [6.429, 5.575, 8.139], [4.867, 0.83, 4.745], [8.883, 0.947, 2.783], [8.939, 3.829, 8.328], [10.707, 3.43, 6.087], [0.075, 2.595, 8.739], [7.129, 8.202, 7.714], [8.944, 4.13, 3.523]], "Si": [[1.792, 2.66, 3.635], [2.591, 6.048, 11.004], [1.558, 9.232, 2.253], [6.094, 6.187, 2.645], [8.839, 10.836, 3.867], [8.497, 7.91, 6.964], [5.603, 10.279, 7.678], [5.47, 4.214, 8.352], [0.973, 1.279, 8.981]]}}, "run_times": ["melt and quench on the learned potential PET-MAD-S 1.6 (with VASP's single points, to correct its pressure), 6 runs (100 to 102 atoms): 5,603 to 6,930 s each on 4 vCPUs (AMD EPYC, Intel Xeon).", "r²SCAN+rVV10 relaxation in VASP, 6 runs (100 to 102 atoms): 343 to 1,553 s each on 16 vCPUs (AMD EPYC, Intel Xeon).", "r²SCAN response to a field in VASP, 4 runs (100 to 102 atoms): 976 to 1,983 s each on 16 vCPUs (AMD EPYC).", "r²SCAN+rVV10 force constants in VASP, 4 runs (100 to 102 atoms): 529 to 798 s each on 16 vCPUs (AMD EPYC, Intel Xeon).", "r²SCAN+rVV10 elastic constants in VASP, 6 runs (100 to 102 atoms): 633 to 1,314 s each on 16 vCPUs (AMD EPYC, Intel Xeon).", "HSE06 levels in VASP, 4 runs (100 to 102 atoms): 142 to 248 s each on 16 vCPUs (AMD EPYC, Intel Xeon).", "r²SCAN optical spectrum in VASP, 4 runs (100 to 102 atoms): 545 to 1,121 s each on 16 vCPUs (AMD EPYC, Intel Xeon)."]}